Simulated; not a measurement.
{"formula": "Ba4PtZn3", "space_group": "Pmm2", "property": "relaxed structure and formation energy", "method": {"name": "r²SCAN", "program": "our DFT code", "known_error": "On alloys and other crystals with few anions or none in our tests, it missed measured formation enthalpies by 0.05 eV per atom and volumes by 1.5% on average. Its competing phases and elements may have used any of our builds. Put on one zero, their energies agreed within 0.13 meV per atom in nine of ten, but about one magnetic run in fifty ended in another state."}, "notes": ["The values with spin–orbit coupling rest on a further run, with no atom moved. All the others leave it out. In our tests on six compounds, our DFT code and VASP differed by 0.01 eV per atom on average in the coupling's effect on the formation energy.", "The hull is built from a list of measured and predicted phases of these elements, in the same method. Most of those were relaxed by a learned potential and then loosely by DFT, which in a few left the potential's cell as it was.", "In our tests the cohesive energies of 22 transition metals missed by 0.4 eV per atom on average, and a compound carries its elements' errors in proportion.", "The states at the Fermi level are averaged over about 0.1 eV.", "A label such as Ba1 counts that element's sites, in the structure's order.", "The formation energy is relative to bcc Ba, fcc Pt and hcp Zn.", "Our list of phases has no other structure of this formula, so none was compared."], "values": {"formation_energy_eV_per_atom": -0.372, "energy_above_hull_meV_per_atom": 40, "cohesive_energy_eV_per_atom": 2.65, "band_gap_eV": 0.0, "states_at_fermi_level_per_eV_per_atom": 0.87, "unenhanced_sommerfeld_coefficient_mJ_per_K2_per_mol_of_atoms": 2.04, "density_g_per_cm3": 5.74, "volume_Å3_per_atom": 34.04, "magnetic_order": "none", "formation_energy_with_spin_orbit_eV_per_atom": -0.36, "band_gap_with_spin_orbit_eV": 0.0, "states_at_fermi_level_with_spin_orbit_per_eV_per_atom": 0.86, "dimensions_of_bonding": 3, "is_polar": true, "nearest_neighbours_Å": {"Pt–Zn": 2.62, "Zn–Zn": 2.64, "Ba–Pt": 3.25, "Ba–Zn": 3.3}, "neighbours": {"Ba1": "6 Zn (2 at 3.42 and 4 at 3.57 Å), 1 Pt at 3.53 Å and 4 Ba at 4.15 Å", "Ba2": "2 Pt at 3.25 Å, 5 Zn (4 at 3.49 and 1 at 4.00 Å) and 6 Ba (2 at 4.02 and 4 at 4.36 Å)", "Ba3": "7 Zn (2 at 3.40, 4 at 3.55 and 1 at 3.81 Å) and 6 Ba (2 at 4.33 and 4 at 4.36 Å)", "Ba4": "3 Zn (2 at 3.30 and 1 at 3.68 Å), 4 Pt at 3.52 Å and 6 Ba (2 at 4.02 and 4 at 4.15 Å)", "Pt": "2 Zn at 2.62 Å (126° apart) and 7 Ba (2 at 3.25, 4 at 3.52 and 1 at 3.53 Å)", "Zn1": "2 Zn at 2.64 Å (125° apart) and 7 Ba (2 at 3.42, 4 at 3.55 and 1 at 4.00 Å)", "Zn2": "2 Pt at 2.62 Å (126° apart) and 7 Ba (2 at 3.30, 4 at 3.49 and 1 at 3.81 Å)", "Zn3": "2 Zn at 2.64 Å (125° apart) and 7 Ba (2 at 3.40, 4 at 3.57 and 1 at 3.68 Å)"}, "lowest_mixture_of_other_formulas": [{"formula": "Ba3Pt", "space_group": "R-3", "share_of_atoms": 0.5, "formation_energy_eV_per_atom": -0.579, "structure_is_from": "our own calculations"}, {"formula": "BaZn5", "space_group": "Cmcm", "share_of_atoms": 0.321, "formation_energy_eV_per_atom": -0.26, "structure_is_from": "the Materials Project"}, {"formula": "Ba2Zn3", "space_group": "Immm", "share_of_atoms": 0.179, "formation_energy_eV_per_atom": -0.215, "structure_is_from": "Alexandria"}], "energy_above_that_mixture_meV_per_atom": 40}, "structure": {"cell": {"a": 4.679, "b": 4.786, "c": 12.159}, "sites": [["Ba", "1a", 0, 0, 0], ["Ba", "1b", 0, 0.5, 0.4703], ["Ba", "1c", 0.5, 0, 0.7007], ["Ba", "1d", 0.5, 0.5, 0.2013], ["Pt", "1a", 0, 0, 0.29], ["Zn", "1b", 0, 0.5, 0.7989], ["Zn", "1c", 0.5, 0, 0.3877], ["Zn", "1d", 0.5, 0.5, 0.8989]], "relaxed_in": "r²SCAN", "before_relaxation": {"source": "a calculated one from the Alexandria database", "space_group": "Pmm2", "cell": {"a": 4.679, "b": 4.782, "c": 12.471}, "sites": [["Ba", "1a", 0, 0, 0], ["Ba", "1b", 0, 0.5, 0.4741], ["Ba", "1c", 0.5, 0, 0.702], ["Ba", "1d", 0.5, 0.5, 0.2063], ["Pt", "1a", 0, 0, 0.2919], ["Zn", "1b", 0, 0.5, 0.7953], ["Zn", "1c", 0.5, 0, 0.3938], ["Zn", "1d", 0.5, 0.5, 0.9042]]}}, "notes_on_the_results": {"notes": ["DFT reaches this structure both by itself and after a learned potential has taken the relaxation's first steps. No distortion of lower symmetry was looked for, except any that an order of spins or orbitals brings, so the crystal may be unstable against one.", "No lower state came from starting with parallel spins."]}, "run_times": {"relaxation_and_ground_state": ["The learned potential PET-MAD, first guess at the structure, which DFT may not use (8 atoms): 11 s on 4 vCPUs (AMD EPYC).", "Our DFT code, r²SCAN single point, 6 runs (8 atoms): from 13 s (120 k-points, light settings) to 38 s (120 k-points, spin-polarised, light settings) on 4 vCPUs (AMD EPYC), summing to 3.0 min.", "Our DFT code, r²SCAN relaxation (8 atoms, 128 k-points, 6 steps): 19 s on 16 vCPUs (AMD EPYC).", "Our DFT code, r²SCAN relaxation (8 atoms, 60 k-points, 5 steps): 23 s on 4 vCPUs (AMD EPYC).", "Our DFT code, r²SCAN single point with band energies (8 atoms, 160 k-points, bands at 177 k-points): 17 s on 16 vCPUs (AMD EPYC).", "Our DFT code, r²SCAN single point with density of states (8 atoms, 72 k-points, 576-point k-mesh for the density of states): 36 s on 4 vCPUs (AMD EPYC).", "Our DFT code, r²SCAN+SOC single point with density of states (8 atoms, 72 k-points, 576-point k-mesh for the density of states): 43 s on 16 vCPUs (AMD EPYC).", "Together these used 38 vCPU-minutes."]}}